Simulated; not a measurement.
{"material": "amorphous Hf₅₈Sr₃₁Ta₁₁ oxide", "nominal_atomic_percent": {"Hf": 21.13, "O": 63.57, "Sr": 11.29, "Ta": 4.01}, "how_its_cells_were_made": "The learned potential PET-MAD-S 1.6 cooled 6 melts of about 99 atoms (starting temperature 4300 to 4500 K) at 94 to 99 K/ps, with its pressure corrected to DFT's, to 45% of their starting temperature, and then to 300 K in a few ps. VASP, in r²SCAN+rVV10 without spin, then relaxed each glass's atoms and volume at 0 K. Springs kept the hot anions from pairing. So fast a quench leaves more disorder than a real glass has, and the composition may really crystallise or unmix.", "cell": "Number 5 of 6. One cell's values scatter about the glass's.", "atoms_in_the_cell": {"Hf": 21, "O": 63, "Sr": 11, "Ta": 4}, "structure": {"method": "A learned potential's quench, last relaxed in r²SCAN+rVV10 by our DFT code.", "cubic_cell_side_angstrom": 11.207, "positions_angstrom": {"Hf": [[8.99, 0.12, 9.46], [3.18, 6.2, 5.29], [8.0, 2.75, 7.72], [9.64, 4.05, 1.32], [1.1, 2.57, 3.16], [0.59, 1.86, 0.21], [2.86, 0.04, 4.45], [8.64, 6.12, 7.08], [9.0, 8.7, 4.57], [6.28, 1.87, 10.38], [5.63, 4.78, 7.02], [6.51, 3.54, 1.86], [0.1, 6.15, 4.12], [0.2, 9.88, 0.05], [1.61, 3.35, 6.32], [10.67, 7.42, 1.28], [1.61, 8.94, 6.11], [6.68, 1.17, 4.94], [4.17, 3.04, 4.49], [10.32, 0.66, 5.6], [10.92, 3.43, 8.84]], "O": [[9.48, 2.0, 8.9], [2.43, 1.96, 5.08], [9.6, 5.92, 0.55], [9.23, 10.72, 4.32], [2.03, 2.7, 1.25], [2.57, 5.06, 10.4], [10.25, 0.5, 11.09], [1.15, 6.58, 2.22], [6.35, 8.3, 0.01], [10.72, 3.6, 10.83], [1.38, 2.41, 9.65], [7.21, 8.33, 4.04], [9.69, 5.93, 5.38], [2.81, 7.44, 6.82], [2.94, 2.39, 7.64], [3.57, 7.68, 1.01], [3.4, 9.63, 3.34], [5.22, 4.13, 3.27], [7.59, 4.4, 6.4], [5.71, 2.62, 6.03], [8.45, 1.76, 5.95], [11.01, 2.37, 4.72], [1.29, 4.46, 8.07], [7.16, 1.03, 8.55], [1.78, 0.7, 2.88], [0.89, 10.88, 5.4], [2.53, 3.93, 3.59], [7.42, 1.99, 3.22], [10.44, 9.87, 9.45], [4.3, 2.49, 10.02], [1.62, 7.67, 4.47], [7.56, 0.07, 10.91], [0.16, 2.18, 7.18], [9.79, 9.24, 1.09], [4.66, 1.08, 4.04], [9.96, 7.11, 8.36], [0.83, 9.01, 7.93], [10.07, 7.59, 3.29], [10.72, 8.64, 5.92], [5.19, 6.25, 5.77], [6.59, 3.5, 8.92], [3.64, 4.29, 6.01], [3.75, 6.72, 3.43], [5.23, 8.98, 8.75], [0.49, 7.92, 10.83], [1.16, 9.2, 1.78], [8.41, 8.2, 6.55], [1.63, 0.09, 10.91], [5.6, 1.94, 1.05], [8.08, 4.66, 2.47], [9.29, 4.5, 8.26], [4.27, 4.9, 8.49], [6.79, 6.25, 8.02], [1.26, 5.23, 5.5], [10.59, 2.22, 1.91], [5.77, 5.11, 0.68], [5.17, 0.0, 10.21], [3.15, 10.32, 6.31], [9.8, 10.91, 7.33], [10.86, 4.54, 2.98], [8.03, 9.5, 8.92], [6.25, 10.82, 5.94], [7.93, 3.1, 0.28]], "Sr": [[8.93, 3.73, 4.49], [8.78, 0.32, 1.86], [4.79, 0.53, 7.66], [1.22, 6.76, 8.91], [4.59, 6.83, 10.1], [3.64, 0.52, 1.06], [3.2, 4.95, 1.53], [7.65, 5.4, 10.25], [5.92, 8.49, 6.41], [1.39, 0.32, 8.28], [6.03, 7.02, 2.43]], "Ta": [[6.42, 9.68, 10.0], [2.54, 8.11, 2.5], [3.05, 3.62, 9.24], [9.97, 8.93, 7.74]]}}, "density": {"method": "The volume that VASP's r²SCAN+rVV10 gave after the learned potential's quench.", "known_error": "It was 4% from the measured density (root mean square) in 45 oxide glasses and dense films.", "g_per_cm3": 7.6}, "thermal_conductivity": {"method": "Calculated by the harmonic theory of Allen and Feldman, in r²SCAN+rVV10 without spin, by our plane-wave PAW DFT code. That relaxed the cell's atoms again at its volume, to 0.003 eV/Å, and found its force constants by perturbation theory, at 500 eV and Γ. They were interpolated to 4×4×4 wavevectors, with the long-ranged forces of the Born charges. A mode's diffusivity sums its couplings to the others by the heat flux, and we gave that sum's delta function a Gaussian's standard deviation of 1 meV, which is four spacings of the lower half of the modes. The modes have Bose–Einstein statistics, and the structure is frozen at every temperature. Anharmonicity, the long free paths of sound waves, any electrons' heat and a film's interfaces are left out.", "known_error": "It usually reads low, and it failed its check on films. For about 55 bulk oxide glasses at room temperature, it gave a median 0.8 of the measured value, and 0.65 to 1.1 for eight in ten. About a quarter of those were measured as diffusivities, which we multiplied by our own heat capacities. For 19 oxide and nitride films the median was 0.8 too, but that range was 0.5 to 1.6, and it predicted the changes between one laboratory's films no better than assuming none. In–Zn and In–Ga–Zn oxides read 0.45 to 0.75, and no oxide of Hf or Zr could be checked. Other temperatures are nearly unchecked, and the cold values can be much lower still, as Si₃N₄'s was at 100 K.", "at_300_k_w_per_m_k": 0.689, "along_x_y_and_z_at_300_k_w_per_m_k": [0.65, 0.724, 0.693], "by_temperature_w_per_m_k": {"100 K": 0.374, "150 K": 0.494, "200 K": 0.582, "250 K": 0.645, "300 K": 0.689, "400 K": 0.744, "500 K": 0.774, "600 K": 0.792}}, "dielectric_response": {"method": "Perturbation theory in r²SCAN+rVV10 by our DFT code, on a shifted 2×2×2 mesh, with the ions' part from the harmonic modes at Γ. One soft mode can dominate that part in a cell.", "known_error": "These weren't themselves checked against measurements. In 356 oxide cells both constants were a median 2% above those of a method in VASP, whose static constant erred by about 25% against measured oxides. That one was 1.6 to 1.8 times too high for five of nine films with much La or Zr, and only 0.4 to 0.6 of the four highest measured constants, those of Nb₂O₅, SrTa₂O₆, LaLuO₃ and a bismuth borate.", "electronic_dielectric_constant": 3.83, "static_dielectric_constant": 16.9, "mean_born_charges_e": {"Hf": 4.68, "O": -2.36, "Sr": 2.6, "Ta": 5.39}}, "run_times": ["r²SCAN+rVV10 relaxation, perturbation theory with a field and Allen–Feldman sums in our DFT code (99 atoms): 910 s on 16 vCPUs (AMD EPYC)."]}